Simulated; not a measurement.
{"formula": "Ca2GaSn", "space_group": "P2_1/m", "property": "Mössbauer parameters", "of": {"nucleus": "119Sn"}, "method": {"name": "r²SCAN", "program": "dft", "known_error": "In our tests its isomer shifts missed 27 measured ones by 0.12 mm/s on average, and its splittings were typically a quarter off, and too large for tin(II)."}, "notes": ["The parameters are for atoms at rest. Velocities are for the γ ray of 23.87 keV. The splitting has the sign of eQVzz, for the excited level's tabulated quadrupole moment Q of −132 mb (Stone, IAEA, INDC(NDS)-0833, 2021).", "The isomer shift is against CaSnO₃ or SnO₂, from the density at the nucleus by a straight line that is fitted to the measured shifts of 27 sites. How well it ranks similar crystals hasn't been tested.", "Spin–orbit coupling is left out, which can move the gradients at and beside Sn. In our tests it moved some heavy elements' by next to nothing, and Bi's in Bi₂Se₃ by over half."], "caution": "The crystal's structure or ground state is in some doubt; see the notes after the results.", "values": {"sites": {"Sn": {"isomer_shift_mm_per_s": 1.88, "quadrupole_splitting_mm_per_s": -0.38, "Vzz_1e21_V_per_m2": 4.61, "asymmetry": 0.08, "Vzz_axis": "along b"}}}, "structure": {"cell": {"a": 6.132, "b": 4.336, "c": 8.923, "beta": 107.41}, "sites": [["Ca", "2e", 0.2023, 0.25, 0.4263], ["Ca", "2e", 0.7162, 0.25, 0.9342], ["Ga", "2e", 0.1347, 0.25, 0.789], ["Sn", "2e", 0.64, 0.25, 0.2854]], "relaxed_in": "r²SCAN", "starting_structure": "a calculated one from the Alexandria database"}, "ground_state": {"method": "r²SCAN", "program": "dft", "energy_above_hull_meV_per_atom": 23, "magnetic_order": "none"}, "notes_on_the_results": {"notes": ["By Löwdin's projections, Sn's valence shell holds 1.34 s and 3.21 p electrons, of which the p orbital along the axis of Vzz holds 0.94 electrons, and the two across it 1.13 each on average. These counts move charge from anions to cations, so they compare only between sites with like neighbours, and to about 0.03 electron. In our tests an imbalance of under 0.2 electron followed the gradient poorly. In a few test crystals an s electron was worth about +3.6 mm/s of shift, and a p electron −0.4.", "The remaining notes are on the crystal's structure and ground state.", "Another structure of this formula, one from the Materials Project in space group Amm2, lies 6 meV per atom below the crystal."]}, "run_times": {"this_property": ["r²SCAN single point with electric field gradients, 2 runs (8 atoms): 13 s (864 k-points) and 31 s (1,764 k-points) on 16 vCPUs (AMD EPYC).", "r²SCAN single point (8 atoms, 384 k-points): 15 s on 16 vCPUs (AMD EPYC).", "Together these used 16 vCPU-minutes."]}}